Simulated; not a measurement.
{"formula": "Sn2P2S6", "space_group": "R-3", "property": "Seebeck coefficient against doping and temperature", "of": {"carriers": "electrons"}, "method": {"name": "Boltzmann equation at a constant relaxation time, on r²SCAN's bands with spin–orbit coupling and without rVV10", "program": "The DFT code and BoltzTraP2 26.3.1", "known_error": "In our only tests with gaps over 1 eV in r²SCAN, on three oxides and TiCoSb, whose gaps reach 2.2 eV, it fell short of all 14 measured coefficients, typically by a third."}, "notes": ["BoltzTraP2 interpolated the bands from 397 k-points that symmetry leaves distinct, and misses further points near the edges by about 2 meV.", "Each mass is that of one parabolic band with as many electrons and the same conductivity or Seebeck coefficient.", "While one sign of carrier conducts, the coefficient depends on how the relaxation time changes with energy, and not on its length. The second set of values has scattering in proportion to the density of states, which in doped crystals missed measurements by more, nearly always falling short, and sometimes had the wrong sign.", "The highest power factor is sought among the dopings of 10¹⁷ to 10²¹ per cm³ that give the coefficient the carriers' own sign, and leave the Fermi level within 0.5 eV of the gap.", "Doping only moves the Fermi level in the static crystal's bands, which is crude at 10²¹ per cm³. Phonon drag and polarons are left out, and whether the crystal can be so doped or so heated isn't calculated.", "The remaining notes are on the crystal's structure and ground state.", "The gap in r²SCAN+rVV10 is typically 20 to 30% too narrow, by our tests."], "caution": "Some of these results are doubtful; see the notes after them.", "structure": {"cell": {"a": 6.586, "c": 19.21}, "sites": [["Sn", "6c", 0, 0, 0.1885], ["P", "6c", 0, 0, 0.4425], ["S", "18f", 0.0746, 0.3271, 0.5866]], "relaxed_in": "r²SCAN+rVV10", "starting_structure": "a calculated one from the Materials Project"}, "values": {"net_doping_per_cm3": [1e+18, 1e+19, 1e+20, 1e+21], "seebeck_coefficient_microvolt_per_K": {"300 K": [-642, -443, -246, -69], "600 K": [-705, -507, -308, -116], "900 K": [-736, -538, -339, -140]}, "seebeck_coefficient_with_scattering_by_density_of_states_microvolt_per_K": {"300 K": [-635, -437, -240, -64], "600 K": [-696, -497, -299, -105], "900 K": [-723, -525, -326, -124]}, "seebeck_coefficient_by_axis_microvolt_per_K": {"a": {"300 K": [-642, -443, -245, -69], "600 K": [-705, -506, -308, -115], "900 K": [-735, -537, -339, -139]}, "c": {"300 K": [-659, -462, -268, -119], "600 K": [-763, -565, -368, -169], "900 K": [-785, -595, -396, -187]}}, "conductivity_over_relaxation_time_1e18_per_ohm_m_s": {"300 K": [0.028, 0.28, 2.8, 28], "600 K": [0.028, 0.28, 2.8, 28], "900 K": [0.027, 0.27, 2.7, 26]}, "conductivity_over_relaxation_time_by_axis_1e18_per_ohm_m_s": {"a": {"300 K": [0.042, 0.42, 4.2, 42], "600 K": [0.042, 0.42, 4.2, 41], "900 K": [0.04, 0.4, 4.0, 39]}, "c": {"300 K": [0.00049, 0.0049, 0.049, 0.75], "600 K": [0.00067, 0.0067, 0.069, 0.96], "900 K": [0.00086, 0.0086, 0.088, 1.1]}}, "undoped_seebeck_coefficient_microvolt_per_K": {"900 K": -48}, "undoped_seebeck_coefficient_with_scattering_by_density_of_states_microvolt_per_K": {"900 K": -181}, "undoped_seebeck_coefficient_by_axis_microvolt_per_K": {"a": {"900 K": -158}, "c": {"900 K": 950}}, "undoped_conductivity_over_relaxation_time_1e18_per_ohm_m_s": {"900 K": 0.00079}, "undoped_conductivity_over_relaxation_time_by_axis_1e18_per_ohm_m_s": {"a": {"900 K": 0.0011}, "c": {"900 K": 0.00024}}, "undoped_carriers_of_each_sign_per_cm3": {"900 K": 1.5e+16}, "fermi_level_above_the_conduction_band_bottom_eV": {"300 K": [-0.14, -0.08, -0.02, 0.11], "600 K": [-0.32, -0.2, -0.07, 0.1], "900 K": [-0.51, -0.33, -0.15, 0.08]}, "conductivity_mass_in_electron_masses": {"300 K": [1.0, 1.0, 1.0, 1.0], "600 K": [1.0, 1.0, 1.0, 1.0], "900 K": [1.0, 1.0, 1.0, 1.1]}, "seebeck_mass_in_electron_masses": {"300 K": [3.2, 3.1, 3.0, 2.4], "600 K": [2.6, 2.6, 2.5, 2.2], "900 K": [2.2, 2.2, 2.2, 1.8]}, "highest_power_factor_over_relaxation_time_1e10_W_per_m_K2_s": {"300 K": 20, "600 K": 41, "900 K": 55}, "doping_at_that_power_factor_per_cm3": {"300 K": 3e+20, "600 K": 5e+20, "900 K": 7e+20}, "seebeck_coefficient_at_that_power_factor_microvolt_per_K": {"300 K": -165, "600 K": -165, "900 K": -177}, "gap_of_these_bands_eV": 1.67}, "ground_state": {"method": "r²SCAN+rVV10", "program": "dft", "energy_above_hull_meV_per_atom": 65, "magnetic_order": "none"}, "notes_on_the_results": {"notes": ["The bands have a gap of 1.67 eV, against a gap of 1.69 eV without spin–orbit coupling.", "Within 0.3 eV of their bottom, the conduction bands have minima at a point near k = (0.65, −0.32, 0.35) (2 valleys) and at the zone-boundary point k = (0, 0, 1.5) (one valley, 0.08 eV higher). Here k is in the reciprocal axes of the conventional cell. Valleys with a barrier of under 15 meV between them count as one.", "The undoped values hang on the gap, and the coefficient above all on the assumption that electrons and holes have the same relaxation time. At 900 K they hold only for a perfect crystal, since a real one's defects can outnumber so few carriers. At 900 K the coefficient can be tens of μV/K off, since the sums count no state over 18 kT from the Fermi level. At 300 and 600 K the gap is too wide for the sums to give them.", "The values without an axis are for grains of all orientations side by side. It can conduct under 5% as well along c as it does at best, so the coefficient there is of little use.", "The remaining notes are on the crystal's structure and ground state.", "The crystal lies 65 meV per atom above another structure of this formula, a measured one (COD 7222638) in space group Pc."]}, "run_times": {"this_property": ["r²SCAN single point, 2 runs (10 atoms): 6 s (50 k-points) and 7 s (196 k-points) on 4 vCPUs (Intel Xeon 6975P-C).", "r²SCAN single point with band energies, 2 runs (10 atoms, 50 k-points): 6 s (bands at 40 k-points) and 11 s (bands at 65 k-points) on 4 vCPUs (Intel Xeon 6975P-C).", "r²SCAN single point with band energies (10 atoms, 50 k-points, bands at 30 k-points): 3 s on one H100 GPU.", "r²SCAN+SOC single point with band energies, 3 runs (10 atoms, 50 k-points): from 14 s (bands at 35 k-points) to 48 s (bands at 237 k-points) on 16 vCPUs (Intel Xeon), summing to 97 s.", "BoltzTraP2, band interpolation and Boltzmann transport (10 atoms, 6 bands, 397 irreducible k-points): 6 s on 4 vCPUs (AMD EPYC).", "BoltzTraP2, band interpolation and search for valleys (10 atoms, 6 bands, 397 irreducible k-points): 4 s on 4 vCPUs (AMD EPYC).", "Together these used 29 vCPU-minutes and 3 s of an H100."]}}